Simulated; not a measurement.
{"formula": "Ti4Rh3", "space_group": "R-3", "property": "Bader charges", "method": {"name": "r²SCAN, with Bader's analysis of the density", "program": "our DFT code", "known_error": "In our tests on over 100 crystals, our DFT code's and VASP's mean charges of an element differed by 0.01 e in the median, and by about 0.3 e at most, in perchlorates, where our DFT code's match a calculation with all the electrons."}, "notes": ["Sites are numbered by element in the order of the structure's list, and are given only where an element's atoms differ by 0.05 e or more.", "A Bader charge is not an oxidation state: in a salt it's usually smaller, and in an alloy it also counts how the atoms share the space.", "Our own script averages the atoms' charges, and gives any maximum of the density on a bond between two like atoms of a non-metal or metalloid to those atoms.", "Electrons between the atoms, as in an electride, count as an atom's unless the density has a maximum there."], "values": {"mean_charges_e": {"Ti": 1.2, "Rh": -1.61}, "charges_of_unlike_sites_e": {"Ti1": 0.55, "Ti2": 1.19, "Ti3": 1.32}, "mean_basin_volumes_Å3": {"Ti": 10.4, "Rh": 20.7}}, "structure": {"cell": {"a": 11.589, "c": 5.351}, "sites": [["Ti", "3a", 0, 0, 0], ["Ti", "3b", 0, 0, 0.5], ["Ti", "18f", 0.0481, 0.2384, 0.1645], ["Rh", "18f", 0.0474, 0.2382, 0.6663]], "relaxed_in": "r²SCAN", "starting_structure": "a calculated one from the Alexandria database"}, "ground_state": {"method": "r²SCAN", "program": "our DFT code", "energy_above_hull_meV_per_atom": 37, "magnetic_order": "none"}, "run_times": {"this_property": ["Our DFT code, r²SCAN single point with Bader charges (14 atoms, 490 k-points): 14 s on 16 vCPUs (AMD EPYC)."]}}